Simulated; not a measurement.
{"property": "the formation energy of a kink in a step, from a kinked vicinal face", "crystal": "bcc Mo", "terrace": "(110)", "step": "the step along [1-11]", "kinked_faces": "(17 14 -5) and (15 10 -3)", "series": ["Kinks in the step along [1-11] on Mo(110), by the kinks' spacing", "Kinks every 4 periods in the step along [1-11] between the (110) terraces of bcc crystals, by the crystal"], "method": "Plane-wave PAW DFT in VASP 6.6.1, in r²SCAN+rVV10, PBEsol, RPBE and LDA, with the dataset Mo_pv (made for PBE), a cutoff of 400 eV and 0.3 eV of first-order Methfessel–Paxton smearing, from which the energies are extrapolated to none. In rVV10, b is 11.95. PBEsol relaxed the atoms, keeping their symmetry, until no force passed 0.008 eV/Å, with rough real-space projectors and at least 8 k-points in the whole zone. Each method's energy is a single point on that structure, stretched to the method's own bulk lattice, on at least 38 k-points in PBEsol and as dense a mesh in the others. Each slab's energy includes a small correction for the truncation of its Ewald sum. The runs have no spin. There is no spin–orbit, zero-point or thermal term. No reconstruction was tried, though some real faces and edges have one.", "definitions": "At a kink a step moves sideways by one row of atoms. Its energy is that of a vicinal face with regularly kinked steps, less that of its terraces, from flat slabs, and less that of the same length of straight step, from a vicinal face with nearly the same terraces' width and thickness. It includes the kinks' interaction at this spacing. This step has 2 sorts of kink, and the value is their mean, which is half the energy of making a pair. The energy of one that turns one way, against one that turns the other, depends on our measuring the step's length by perpendicular projection. The distance between thermal kinks is an estimate for independent single kinks with no vibrational entropy: a × (1 + exp(ε/kT)/2), where a is the spacing of the edge's atoms and ε is the kink's energy. Each slab was cut from the bulk crystal with a centre of inversion, so that its two faces are alike, and no atom is held. Lengths are in Å, and atoms are listed from the outermost in. Neighbours are those within 3.25 Å as cut. An atom's move and the mean change in its distances to them are from the slab as cut. Its d centre is the mean energy of its filled d states, relative to the Fermi level.", "kink_energy_meV": {"r²SCAN+rVV10": 330, "PBEsol": 312, "RPBE": 275, "LDA": 318}, "changes_in_PBEsol's_kink_energy_in_numerical_checks": {"slabs about 9.5 Å thick in place of 12.5": "-15 meV (5%)", "a k-mesh about 1.25 times as coarse each way": "-5 meV (2%)"}, "trial_with_spin": "In r²SCAN+rVV10, on the relaxation's k-mesh and begun with 1 μB on each transition-metal atom, a thinner kinked slab kept no moment over 0.05 μB.", "mean_distance_between_thermal_kinks_nm": {"25 °C": {"r²SCAN+rVV10": 51000.0, "PBEsol": 26000.0, "RPBE": 6100.0, "LDA": 32000.0}, "200 °C": {"r²SCAN+rVV10": 440.0, "PBEsol": 290.0, "RPBE": 120.0, "LDA": 330.0}, "400 °C": {"r²SCAN+rVV10": 40.0, "PBEsol": 30.0, "RPBE": 16.0, "LDA": 33.0}}, "straight_step's_energy_at_this_thickness_meV_per_period": {"r²SCAN+rVV10": 486, "PBEsol": 469, "RPBE": 399, "LDA": 474}, "in_PBEsol": {"kinked_slabs": [{"kinks'_spacing_ang": 11.7, "terraces'_mean_width_ang": 9.1, "missing_neighbours_per_kink_beyond_the_straight_step's": 1.33, "fall_in_the_kink's_energy_by_relaxation_meV": 157, "this_kink's_own_energy_meV": 225, "its_changes_in_numerical_checks": {"slabs about 9.5 Å thick in place of 12.5": "-5 meV (2%)", "a k-mesh about 1.25 times as coarse each way": "-4 meV (2%)"}, "face": "(17 14 -5)", "atoms": {"Mo": 88}, "thickness_in_the_terrace's_layers": 5.7, "cell_ang": [[12.013, 0.0, 0.0], [1.018, 9.197, 0.0], [0.0, 0.0, 24.1]], "upper_face's_atoms_that_lack_neighbours": ["Mo at 3.02 5.88 17.84; 7 neighbours; moved by +0.07 -0.05 -0.24; bonds -4.3%; d centre -2.10 eV", "Mo at 5.57 5.31 17.74; 8 neighbours; moved by -0.03 -0.06 -0.20; bonds -3.3%; d centre -2.27 eV", "Mo at 8.23 4.75 17.60; 8 neighbours; moved by -0.02 -0.06 -0.19; bonds -2.9%; d centre -2.20 eV", "Mo at 10.87 4.18 17.48; 8 neighbours; moved by -0.02 -0.07 -0.18; bonds -2.8%; d centre -2.18 eV", "Mo at 1.56 3.68 17.36; 9 neighbours; moved by +0.03 +0.00 -0.16; bonds -1.9%; d centre -2.33 eV", "Mo at 4.21 3.12 17.26; 10 neighbours; moved by +0.04 -0.01 -0.13; bonds -1.9%; d centre -2.44 eV", "Mo at 6.86 2.58 17.14; 10 neighbours; moved by +0.04 +0.02 -0.11; bonds -1.7%; d centre -2.39 eV", "Mo at 9.50 2.01 17.00; 10 neighbours; moved by +0.03 +0.00 -0.10; bonds -1.8%; d centre -2.41 eV", "Mo at 12.14 1.43 16.86; 10 neighbours; moved by +0.02 -0.02 -0.11; bonds -1.5%; d centre -2.35 eV", "Mo at 2.77 0.89 16.75; 10 neighbours; moved by +0.02 +0.00 -0.08; bonds -1.2%; d centre -2.31 eV", "Mo at 5.41 0.34 16.62; 10 neighbours; moved by +0.01 +0.01 -0.07; bonds -1.3%; d centre -2.33 eV", "Mo at 9.06 8.98 16.48; 10 neighbours; moved by +0.00 +0.01 -0.07; bonds -1.2%; d centre -2.32 eV", "Mo at 11.71 8.44 16.34; 10 neighbours; moved by +0.00 +0.02 -0.07; bonds -1.3%; d centre -2.31 eV", "Mo at 2.36 7.84 16.27; 11 neighbours; moved by +0.02 -0.01 -0.01; bonds -0.8%; d centre -2.48 eV", "Mo at 5.01 7.33 16.17; 12 neighbours; moved by +0.03 +0.03 +0.03; bonds -0.8%; d centre -2.58 eV", "Mo at 7.65 6.76 16.05; 12 neighbours; moved by +0.01 +0.02 +0.05; bonds -0.4%; d centre -2.51 eV", "Mo at 10.30 6.19 15.90; 12 neighbours; moved by +0.02 +0.02 +0.04; bonds -0.5%; d centre -2.54 eV", "Mo at 0.89 5.65 15.79; 13 neighbours; moved by -0.03 +0.03 +0.07; bonds -0.7%; d centre -2.64 eV"]}, {"kinks'_spacing_ang": 9.9, "terraces'_mean_width_ang": 8.7, "missing_neighbours_per_kink_beyond_the_straight_step's": 0.67, "fall_in_the_kink's_energy_by_relaxation_meV": 87, "this_kink's_own_energy_meV": 399, "its_changes_in_numerical_checks": {"slabs about 9.5 Å thick in place of 12.5": "-25 meV (6%)", "a k-mesh about 1.25 times as coarse each way": "-6 meV (2%)"}, "face": "(15 10 -3)", "atoms": {"Mo": 71}, "thickness_in_the_terrace's_layers": 5.7, "cell_ang": [[10.256, 0.0, 0.0], [-3.101, 8.718, 0.0], [0.0, 0.0, 24.0]], "upper_face's_atoms_that_lack_neighbours": ["Mo at 5.66 5.30 17.77; 7 neighbours; moved by -0.06 -0.10 -0.22; bonds -3.9%; d centre -2.14 eV", "Mo at 3.13 4.70 17.62; 8 neighbours; moved by +0.03 -0.05 -0.20; bonds -3.4%; d centre -2.28 eV", "Mo at 0.47 4.03 17.46; 8 neighbours; moved by -0.01 -0.07 -0.19; bonds -2.7%; d centre -2.19 eV", "Mo at 8.15 3.41 17.31; 9 neighbours; moved by +0.04 -0.03 -0.16; bonds -2.3%; d centre -2.23 eV", "Mo at 5.51 2.81 17.19; 10 neighbours; moved by +0.02 +0.02 -0.12; bonds -1.9%; d centre -2.47 eV", "Mo at 2.90 2.18 17.04; 10 neighbours; moved by +0.04 +0.04 -0.10; bonds -1.5%; d centre -2.39 eV", "Mo at 0.26 1.51 16.87; 10 neighbours; moved by +0.02 +0.02 -0.09; bonds -1.6%; d centre -2.41 eV", "Mo at 7.89 0.86 16.73; 10 neighbours; moved by +0.02 +0.03 -0.06; bonds -1.2%; d centre -2.34 eV", "Mo at 5.27 0.20 16.55; 10 neighbours; moved by +0.02 +0.01 -0.07; bonds -1.0%; d centre -2.30 eV", "Mo at -0.47 8.26 16.38; 10 neighbours; moved by +0.01 +0.01 -0.07; bonds -1.0%; d centre -2.30 eV", "Mo at 7.15 7.62 16.26; 11 neighbours; moved by +0.00 +0.02 -0.02; bonds -0.6%; d centre -2.30 eV", "Mo at 4.54 6.95 16.15; 12 neighbours; moved by +0.00 +0.01 +0.04; bonds -0.6%; d centre -2.57 eV", "Mo at 1.93 6.32 15.98; 12 neighbours; moved by +0.02 +0.03 +0.04; bonds -0.3%; d centre -2.52 eV", "Mo at -0.71 5.66 15.80; 12 neighbours; moved by +0.00 +0.02 +0.03; bonds -0.4%; d centre -2.51 eV", "Mo at 6.92 5.01 15.62; 13 neighbours; moved by +0.00 +0.02 +0.03; bonds -0.7%; d centre -2.93 eV"]}], "straight_slab": {"terraces'_width_ang": 8.9, "face": "(4 3 -1)", "atoms": {"Mo": 20}, "thickness_in_the_terrace's_layers": 5.7, "cell_ang": [[2.709, 0.0, 0.0], [-0.903, 9.209, 0.0], [0.0, 0.0, 23.7]], "upper_face's_atoms_that_lack_neighbours": ["Mo at -0.46 5.08 17.48; 8 neighbours; moved by -0.01 -0.06 -0.19; bonds -2.9%; d centre -2.21 eV", "Mo at 1.40 2.67 16.96; 10 neighbours; moved by +0.04 +0.01 -0.10; bonds -1.6%; d centre -2.40 eV", "Mo at 0.45 0.19 16.37; 10 neighbours; moved by +0.00 +0.01 -0.08; bonds -1.2%; d centre -2.33 eV", "Mo at 1.37 6.93 15.88; 12 neighbours; moved by +0.01 +0.03 +0.05; bonds -0.4%; d centre -2.53 eV"]}}, "bulk_lattices_ang": {"r²SCAN+rVV10": {"a": 3.149}, "PBEsol": {"a": 3.128}, "RPBE": {"a": 3.174}, "LDA": {"a": 3.113}}, "run_times": ["r²SCAN+rVV10 fit of a bulk lattice, in VASP (1 atoms): 108 s on 16 vCPUs (AMD EPYC).", "PBEsol fit of a bulk lattice, in VASP (1 atoms): 34 s on 16 vCPUs (AMD EPYC).", "RPBE fit of a bulk lattice, in VASP (1 atoms): 27 s on 16 vCPUs (Intel Xeon).", "LDA fit of a bulk lattice, in VASP (1 atoms): 26 s on 16 vCPUs (Intel Xeon).", "PBEsol relaxation of a slab, in VASP, 11 runs (4 to 20 atoms): 90 to 2,325 s each on 16 vCPUs (AMD EPYC).", "r²SCAN+rVV10 single point of a slab, in VASP, 10 runs (4 to 20 atoms): 275 to 2,699 s each on 16 vCPUs (AMD EPYC).", "PBEsol relaxation of a slab, in VASP, 4 runs (54 to 88 atoms): 1,606 to 3,658 s each on 32 vCPUs (AMD EPYC, Intel Xeon).", "r²SCAN+rVV10 single point of a slab, in VASP, 3 runs (67 to 88 atoms): 1,298 to 14,583 s each on 32 vCPUs (AMD EPYC).", "PBEsol single point of a slab, in VASP, 12 runs (4 to 20 atoms): 87 to 1,060 s each on 16 vCPUs (AMD EPYC, Intel Xeon).", "PBEsol single point of a slab, in VASP, 6 runs (54 to 88 atoms): 3,051 to 8,908 s each on 32 vCPUs (AMD EPYC, Intel Xeon).", "RPBE single point of a slab, in VASP, 10 runs (4 to 20 atoms): 123 to 1,213 s each on 16 vCPUs (AMD EPYC, Intel Xeon).", "RPBE single point of a slab, in VASP, 2 runs (71 to 88 atoms): 4,227 to 7,764 s each on 32 vCPUs (AMD EPYC, Intel Xeon).", "LDA single point of a slab, in VASP, 10 runs (4 to 20 atoms): 108 to 1,365 s each on 16 vCPUs (AMD EPYC, Intel Xeon).", "LDA single point of a slab, in VASP, 2 runs (71 to 88 atoms): 4,812 to 7,533 s each on 32 vCPUs (AMD EPYC)."]}